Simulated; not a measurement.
{"material": "amorphous Ni₄₄Ti₂₇Al₁₉P₁₀", "nominal_atomic_percent": {"Al": 19.0, "Ni": 44.0, "P": 10.0, "Ti": 27.0}, "how_its_cells_were_made": "The learned potential PET-MAD-S 1.6 cooled 6 melts of about 100 atoms (starting temperature 1900 to 2000 K) at 20 to 22 K/ps, with its pressure corrected to DFT's, to 45% of their starting temperature, and then to 300 K in a few ps. VASP, in r²SCAN at one k-point, without spin, then relaxed each glass's atoms and volume at 0 K. So fast a quench leaves more disorder than a real glass has, and the composition may really crystallise or unmix.", "cell": "Number 3 of 6. One cell's values scatter about the glass's.", "atoms_in_the_cell": {"Al": 18, "Ni": 43, "P": 10, "Ti": 26}, "structure": {"method": "A learned potential's quench, relaxed in r²SCAN by VASP.", "cubic_cell_side_angstrom": 10.814, "positions_angstrom": {"Al": [[2.87, 6.63, 4.08], [9.34, 4.33, 2.41], [8.8, 1.57, 3.44], [3.3, 5.07, 2.06], [3.97, 7.66, 0.11], [3.28, 10.32, 5.7], [4.99, 2.46, 4.7], [8.79, 9.23, 7.85], [5.72, 3.66, 2.14], [9.28, 6.76, 9.14], [0.31, 6.16, 5.18], [6.21, 2.77, 7.24], [3.68, 3.39, 0.16], [0.7, 5.17, 0.67], [7.39, 10.2, 3.63], [6.87, 5.66, 3.7], [6.5, 9.46, 5.96], [2.28, 5.37, 7.25]], "Ni": [[4.61, 4.79, 4.17], [0.83, 7.8, 3.6], [10.68, 3.12, 3.89], [8.71, 8.67, 10.34], [5.08, 5.42, 0.38], [10.37, 8.5, 5.79], [4.64, 10.07, 10.75], [1.65, 3.32, 2.09], [7.25, 5.72, 9.86], [0.03, 6.63, 7.41], [3.56, 7.15, 8.44], [4.98, 10.79, 4.18], [8.78, 10.52, 5.72], [8.91, 4.75, 7.73], [5.32, 1.66, 0.54], [0.45, 4.97, 9.02], [3.78, 2.52, 2.62], [7.21, 0.52, 7.45], [2.73, 5.46, 10.18], [2.07, 9.24, 0.27], [8.13, 2.57, 8.62], [6.84, 7.92, 4.01], [4.99, 0.73, 6.57], [7.39, 3.37, 3.86], [8.27, 8.64, 2.02], [6.74, 4.62, 5.91], [7.96, 2.42, 1.21], [4.52, 8.84, 7.07], [0.78, 5.43, 3.0], [4.54, 8.41, 4.63], [2.77, 3.5, 8.63], [5.58, 9.25, 2.26], [2.1, 7.04, 1.52], [9.47, 0.67, 8.1], [4.23, 3.98, 6.51], [7.44, 4.85, 1.27], [9.07, 4.92, 4.86], [9.23, 6.42, 0.81], [6.33, 1.38, 2.73], [7.0, 1.25, 5.14], [4.77, 6.94, 2.63], [1.26, 3.01, 10.39], [0.17, 4.22, 6.45]], "P": [[9.24, 1.65, 10.28], [0.64, 2.23, 5.67], [6.94, 5.93, 7.69], [0.71, 10.55, 1.59], [6.77, 9.34, 0.37], [5.31, 10.31, 8.47], [1.93, 1.26, 8.91], [0.52, 8.77, 7.94], [1.38, 9.58, 4.64], [4.37, 0.39, 2.14]], "Ti": [[4.8, 5.1, 8.73], [6.24, 8.06, 8.88], [6.71, 7.07, 1.13], [9.32, 4.16, 10.31], [10.78, 2.65, 8.26], [3.01, 9.17, 2.68], [2.21, 7.96, 6.38], [0.56, 0.03, 6.69], [2.83, 2.02, 6.67], [1.95, 1.03, 3.69], [4.93, 6.51, 6.09], [10.69, 2.04, 1.47], [8.87, 2.47, 6.11], [2.81, 9.8, 8.7], [2.29, 3.89, 4.53], [1.35, 7.34, 9.66], [6.5, 3.41, 10.22], [0.09, 10.42, 9.82], [7.15, 0.42, 9.84], [4.46, 1.68, 9.0], [8.88, 10.73, 1.2], [10.1, 9.96, 3.64], [8.29, 7.05, 6.01], [9.25, 7.02, 3.36], [2.6, 0.94, 0.55], [10.74, 8.22, 1.26]]}}, "density": {"method": "The volume that VASP's r²SCAN gave after the learned potential's quench.", "known_error": "Against 31 measured amorphous metals it was 3% high on average, and its root-mean-square error in a change was 9%.", "g_per_cm3": 5.99}, "resistivity": {"method": "Calculated by the Kubo–Greenwood formula, in r²SCAN without spin, by our plane-wave PAW DFT code, at 500 eV on a shifted 3×3×3 mesh. The formula's delta function is broadened to a half-width of 0.1 eV at 1/e of its height. The conductivity is averaged over the axes. The structure is VASP's relaxed one, with no thermal motion, so the temperature enters only by the Fermi function. Spin–orbit coupling, localisation beyond the cell, and a real sample's impurities, voids and surfaces are left out.", "known_error": "It narrowly missed our bar on 93 measured amorphous metals with under 40% of Mn, Fe and Co. It was about 10% low on average, and the root-mean-square error of the logarithm was 26% (32% among films), against 53% for one constant. By a split made afterwards, the 71 that are based on transition metals give 21% against 28%, with 83% of clearly different pairs in the right order, where our bar is 85%. All ten that measure over 300 µΩ cm came out at 0.4 to 0.7 of that. Only one of the 93 held nitrogen, and none was a boride or phosphide of an early transition metal.", "at_300_k_microohm_cm": 185.0, "at_other_broadenings_microohm_cm": {"0.05 eV": 198.0, "0.2 eV": 182.0, "0.4 eV": 178.0}, "notes_on_the_results": {"cautions": ["Among the checked alloys that were calculated at 100 to 200 µΩ cm, one constant did as well as this method (22%), so a small difference from another such alloy may not be real."]}}, "density_of_states": {"method": "Our sums over the same levels, in r²SCAN without spin, by our plane-wave PAW DFT code, each broadened by exp(−x²/s²) with s = 0.15 eV, and counting both spins.", "known_error": "It wasn't checked against measurements. A measured Sommerfeld coefficient is larger than the bare one, by the electrons' coupling to vibrations and spins.", "at_the_fermi_level_per_ev_and_atom": 0.67}, "run_times": ["r²SCAN ground state and Kubo–Greenwood sums in our DFT code (97 atoms): 165 s on 16 vCPUs (AMD EPYC)."]}